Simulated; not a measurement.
{"formula": "Ti3FeNi2", "space_group": "P4/mmm", "property": "orbital make-up of the electronic states", "method": {"name": "r²SCAN, with Löwdin's projections of the states", "program": "our DFT code", "known_error": "In our tests on 61 crystals, our DFT code and VASP agreed within 0.05 eV on a centre and 1 point on a share nine times in ten, but another choice of orbitals often changes a share by 10 to 60% of itself, and typically moves a centre by 0.1 eV, or by 0.3 for an early metal's d and 0.7 for a metal's p."}, "notes": ["Our DFT code projects the states on free atoms' orbitals, made orthogonal by Löwdin's method, and our own script averages over energy, so counts and shares are approximate.", "A shell's centre is the mean energy of the middle 80% of its filled states, over all its element's atoms, and its marks are the means around their 10% and 90% points. Its count includes its share of the bonds, so a formally empty shell has one too.", "Energies are from the Fermi level, and states are counted down to −12 eV, or −17 for Ti 3d. A shell may have gaps between its marks, so its centre is a mean and needn't be a level. Weight in a distant band can pull a mark far out, and the centre too.", "Densities of states are of both spins, and are converged to about 5%, except beside narrow peaks and in dips. Those at the Fermi level are averaged over about 0.1 eV, so beside a steep edge they take in its tail.", "The rest of the states lies in shells that aren't named, such as most elements' outer s, or in no orbital, as between the atoms. Most metals' empty p shells aren't projected on, so their neighbours' counts and shares take in part of that weight.", "The remaining notes are on the crystal's structure and ground state.", "r²SCAN puts the magnetic metals Cr, Fe and Co too low in energy beside many of their compounds, so one that has been made can seem unstable, most of all where that element is among its competing phases.", "r²SCAN can give a metal moments that are too large, or that the real one lacks, and can choose the wrong order."], "structure": {"cell": {"a": 2.944, "c": 9.217}, "sites": [["Ti", "1a", 0, 0, 0], ["Ti", "2g", 0, 0, 0.3396], ["Fe", "1d", 0.5, 0.5, 0.5], ["Ni", "2h", 0.5, 0.5, 0.1817]], "relaxed_in": "r²SCAN", "starting_structure": "a calculated one from the Alexandria database"}, "values": {"filled_shells": {"Ti 3d": {"electrons_per_atom": 2.9, "centre_eV": -2.26, "lower_mark_eV": -4.0, "upper_mark_eV": -0.4}, "Fe 3d": {"electrons_per_atom": 6.9, "centre_eV": -2.07, "lower_mark_eV": -3.6, "upper_mark_eV": -0.9}, "Ni 3d": {"electrons_per_atom": 8.8, "centre_eV": -2.44, "lower_mark_eV": -3.5, "upper_mark_eV": -1.1}}, "states_at_the_fermi_level_per_eV_per_atom": 0.8, "mean_states_per_eV_per_atom_in_ranges_from_the_fermi_level": {"−1.5 to 0 eV": 0.86, "−0.3 to 0 eV": 0.84, "0 to 0.3 eV": 0.83, "0 to 1.5 eV": 1.15}, "shares_at_the_fermi_level_percent": {"Ti 3d": 50, "Ni 3d": 24, "Fe 3d": 9, "the rest": 17}, "states_at_the_fermi_level_per_eV_per_atom_of_its_element": {"Ti 3d": 0.79, "Fe 3d": 0.45, "Ni 3d": 0.57}}, "ground_state": {"method": "r²SCAN", "program": "our DFT code", "energy_above_hull_meV_per_atom": 39, "magnetic_order": "ferrimagnetic"}, "notes_on_the_results": {"notes": ["Within 1.5 eV of the Fermi level the density of states, per eV and atom and averaged over about 0.1 eV, is highest (1.51) at +1.45 eV. Within 1.5 eV of the Fermi level it is lowest (0.63) at −0.95 eV."]}, "run_times": {"this_property": ["Our DFT code, r²SCAN single point with density of states (6 atoms, 576 k-points, 3,388-point k-mesh for the density of states, spin-polarised): 38 s on 16 vCPUs (AMD EPYC)."]}}